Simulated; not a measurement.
{"formula": "Cs3LaAc2O6", "space_group": "C2/m", "property": "relaxed structure and formation energy", "method": {"name": "r²SCAN", "program": "dft", "known_error": "On oxides and halides in our tests, it missed measured formation enthalpies by 0.07 eV per atom and volumes by 1% on average."}, "notes": ["A learned potential took the relaxation's first steps, and DFT finished it. No distortion of lower symmetry was looked for, except any that an order of spins or orbitals brings, so the crystal may be unstable against one.", "The values with spin–orbit coupling rest on a further run, with no atom moved. All the others leave it out.", "The hull is built from a list of measured and predicted phases of these elements, in the same method. Most of those were relaxed by a learned potential and then loosely by DFT, which in a few left the potential's cell as it was.", "A label such as Cs1 counts that element's sites, in the structure's order.", "The formation energy is relative to bcc Cs, double hcp La, fcc Ac and O₂ molecules.", "Our list of phases has no other structure of this formula, so none was compared.", "Actinium has no stable isotope, so this crystal is radioactive.", "The gap in r²SCAN is typically 20 to 30% too narrow, by our tests.", "With spin–orbit coupling a gap in r²SCAN is usually too narrow, so it needn't be nearer the real one than the gap without."], "values": {"formation_energy_eV_per_atom": -2.751, "energy_above_hull_meV_per_atom": 6, "cohesive_energy_eV_per_atom": 5.26, "band_gap_eV": 2.89, "gap_is_direct": true, "least_direct_gap_eV": 2.89, "density_g_per_cm3": 6.74, "volume_Å3_per_atom": 22.33, "magnetic_order": "none", "formation_energy_with_spin_orbit_eV_per_atom": -2.751, "band_gap_with_spin_orbit_eV": 2.72, "least_direct_gap_with_spin_orbit_eV": 2.72, "dimensions_of_bonding": 3, "is_polar": false, "nearest_neighbours_Å": {"La–O": 2.49, "Ac–O": 2.55, "Cs–O": 3.15}, "neighbours": {"Cs1": "6 O (4 at 3.16 and 2 at 3.21 Å)", "Cs2": "6 O (2 at 3.15, 2 at 3.16 and 2 at 3.22 Å)", "La": "6 O at 2.49 Å [LaO₆ octahedron, angles 81 to 99°]", "Ac": "6 O (4 at 2.55 and 2 at 2.56 Å) [AcO₆ octahedron, angles 79 to 100°]", "O1": "1 La at 2.49 Å, 2 Ac at 2.56 Å and 3 Cs (2 at 3.15 and 1 at 3.21 Å)", "O2": "1 La at 2.49 Å, 2 Ac at 2.55 Å and 3 Cs (2 at 3.16 and 1 at 3.22 Å)"}, "shortest_distances_of_other_pairs_Å": {"Cs–Cs": 3.82, "La–Ac": 3.86, "Ac–Ac": 3.86}, "lowest_mixture_of_other_formulas": [{"formula": "CsAcO2", "space_group": "P6_3/mmc", "share_of_atoms": 0.667, "formation_energy_eV_per_atom": -2.734, "structure_is_by_analogy": true}, {"formula": "CsLaO2", "space_group": "P6_3/mmc", "share_of_atoms": 0.333, "formation_energy_eV_per_atom": -2.801, "structure_is_from": "the Materials Project"}], "energy_above_that_mixture_meV_per_atom": 6}, "structure": {"cell": {"a": 6.681, "b": 11.571, "c": 7.281, "beta": 107.8}, "sites": [["Cs", "2a", 0, 0, 0], ["Cs", "4g", 0, 0.3347, 0], ["La", "2d", 0, 0.5, 0.5], ["Ac", "4h", 0, 0.1667, 0.5], ["O", "4i", 0.2324, 0, 0.6739], ["O", "8j", 0.2206, 0.3372, 0.6736]], "relaxed_in": "r²SCAN", "before_relaxation": {"source": "a calculated one from the Alexandria database", "space_group": "C2/m", "cell": {"a": 6.708, "b": 11.621, "c": 7.336, "beta": 107.73}, "sites": [["Cs", "2a", 0, 0, 0], ["Cs", "4g", 0, 0.3348, 0], ["La", "2d", 0, 0.5, 0.5], ["Ac", "4h", 0, 0.1667, 0.5], ["O", "4i", 0.2318, 0, 0.6728], ["O", "8j", 0.2203, 0.3372, 0.6723]]}}, "notes_on_the_results": {"notes": ["Through its 6 O, La shares edges with 6 Ac. Through its 6 O, Ac shares edges with 3 La and 3 Ac. That count leaves out Cs.", "No moments survive from a start with parallel spins.", "The band gap is direct, at the zone-boundary point k = (0, 1, 0). Here k is in the reciprocal axes of the conventional cell."]}, "run_times": {"relaxation_and_ground_state": ["The learned potential PET-MAD, first guess at the structure, which DFT may not use (12 atoms): 10 s on 4 vCPUs (AMD EPYC).", "r²SCAN single point, 3 runs (12 atoms): from 12 s (3×3×3 k-mesh) to 50 s (180 k-points) on 4 vCPUs (Intel Xeon), summing to 1.9 min.", "r²SCAN relaxation (12 atoms, 36 k-points, 7 steps): 91 s on 4 vCPUs (Intel Xeon).", "r²SCAN single point with band energies (12 atoms, 32 k-points, bands at 83 k-points): 8 s on 16 vCPUs (AMD EPYC).", "r²SCAN single point with band energies (12 atoms, 32 k-points, bands at 12 k-points): 30 s on 4 vCPUs (Intel Xeon).", "r²SCAN+SOC single point with band energies, 2 runs (12 atoms, 3×3×3 k-mesh): 17 s (bands at 10 k-points) and 2.3 min (with a search for the band edges over many further k-points) on 16 vCPUs (AMD EPYC).", "Together these used 60 vCPU-minutes."]}}